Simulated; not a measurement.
{"formula": "MgZn2TeO6", "space_group": "C2/c", "property": "refractive index and optical absorption", "method": {"name": "r²SCAN by independent particles, moved to HSE06's gap, without excitons, local fields, phonons or spin–orbit coupling", "program": "dft", "known_error": "In our tests on 54 crystals with direct gaps over 1.2 eV, it missed the refractive index measured below the gap by 3% on average, while Abbe numbers were about a quarter too high, and absorption near the edge was often only half the measured."}, "notes": ["If p, d or f levels of Te form a band edge, spin–orbit coupling mixes them, which can shrink the spread between polarisations.", "The onsets share the error of HSE06's gap. In our tests on 31 oxides and halides of Zn, Cd, Ga, In, Ge, Sn or Sb, HSE06's gap was nearly always narrower than the measured one, by 0.55 eV on average.", "The remaining notes are on the crystal's structure and ground state.", "The gap in r²SCAN is typically 20 to 30% too narrow, by our tests."], "structure": {"cell": {"a": 9.642, "b": 8.989, "c": 5.307, "beta": 97.73}, "sites": [["Mg", "4e", 0, 0.0862, 0.25], ["Zn", "8f", 0.1866, 0.4026, 0.2977], ["Te", "4e", 0, 0.7377, 0.25], ["O", "8f", 0.1047, 0.2463, 0.0799], ["O", "8f", 0.1086, 0.0973, 0.6258], ["O", "8f", 0.1258, 0.406, 0.6387]], "relaxed_in": "r²SCAN", "starting_structure": "a guess, made by putting other elements into another crystal's structure, and relaxing or resizing it with learned potentials"}, "values": {"refractive_index_at_long_wavelengths": 1.86, "electronic_permittivity": 3.45, "refractive_index_at_589_nm": 1.89, "refractive_index_at_589_nm_by_polarisation": {"along a": 1.89, "along b": 1.89, "perpendicular to the ab plane": 1.9}, "birefringence_at_long_wavelengths": 0.02, "birefringence_at_589_nm": 0.017, "abbe_number": 33, "onset_of_direct_absorption_at_1_per_μm_eV": 3.95, "onset_above_band_gap_eV": 0.1, "onset_of_direct_absorption_at_10_per_μm_eV": 4.67, "direct_absorption_at_589_nm_per_μm": 0, "efficiency_of_an_ideal_solar_cell_0.5_μm_thick_by_direct_absorption_percent": 0.0}, "ground_state": {"method": "r²SCAN", "program": "dft", "energy_above_hull_meV_per_atom": 0, "magnetic_order": "none"}, "notes_on_the_results": {"notes": ["Every transition is moved up by 1.19 eV, which makes the least direct gap 3.91 eV, as in HSE06. The band gap in HSE06 is 3.85 eV, and without phonons nothing is absorbed between the two.", "The transition across r²SCAN's least direct gap, at Γ, is allowed: its Kane energy 2|p|²/m is 1.90 eV, as a mean over polarisations.", "Some polarisation reaches 1 per μm at 3.91 eV, and at 4.24 eV all of them do, a spread of 0.33 eV. The first polarisation lies perpendicular to the bc plane and the last along c, 90° apart.", "Up to 11 eV, the mean ε₂, smoothed, has a peak of 1.5 at 5.8 eV."]}, "run_times": {"this_property": ["HSE06 single point with band energies (20 atoms, 50 k-points, bands at 5 k-points): 35 s on 16 vCPUs (AMD EPYC).", "r²SCAN single point with independent-particle optics, 2 runs (20 atoms, 90 k-points): 34 s (1 k-point for the optics, 30 empty bands) and 10 min (53 empty bands) on 4 vCPUs (AMD EPYC).", "Together these used 52 vCPU-minutes."]}}